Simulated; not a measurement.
{"formula": "Sc4Zn3Sn", "space_group": "R-3m", "property": "plasma frequency and Fermi velocity", "method": {"name": "r²SCAN", "program": "The DFT code and BoltzTraP2 26.3.1", "known_error": "In our tests on 28 metals, its plasma frequencies missed the measured ones by 13% in the median and were mostly too high, most of all in the magnets Fe and FeSn, at 1.7 and 2.6 times the measured."}, "notes": ["BoltzTraP2 interpolated the bands from 6944 irreducible k-points. The sums over the Fermi surface are at 300 K, without spin–orbit coupling. The plasma frequency is Drude's, unscreened. All electrons are taken to have one mean free path λ, which isn't calculated. Correlations that make electrons heavier are left out."], "structure": {"cell": {"a": 4.777, "c": 23.621}, "sites": [["Sc", "6c", 0, 0, 0.1204], ["Sc", "6c", 0, 0, 0.3713], ["Zn", "3a", 0, 0, 0], ["Zn", "6c", 0, 0, 0.254], ["Sn", "3b", 0, 0, 0.5]], "relaxed_in": "r²SCAN", "starting_structure": "a calculated one from the Alexandria database"}, "values": {"plasma_frequency_eV": 2.57, "rms_fermi_velocity_1e5_m_per_s": 2.65, "resistivity_times_mean_free_path_1e-16_ohm_m2": 22.6, "lowest_plasma_frequency_eV": 2.04, "highest_plasma_frequency_eV": 2.8, "resistivity_times_mean_free_path_along_best_axis_1e-16_ohm_m2": 19.6, "resistivity_times_mean_free_path_along_worst_axis_1e-16_ohm_m2": 32.8}, "ground_state": {"method": "r²SCAN", "program": "dft", "energy_above_hull_meV_per_atom": 54, "magnetic_order": "none"}, "notes_on_the_results": {"notes": ["The plasma frequency is 2.80 eV in the ab plane and 2.04 along c, with a root mean square of 2.57. On their own k-mesh, these sums have 0.70 states per eV and atom at the Fermi level.", "The resistivity times λ is 19.6 × 10⁻¹⁶ Ω m² in the ab plane and 32.8 along c, with a harmonic mean of 22.6."]}, "run_times": {"this_property": ["r²SCAN single point with band energies, 2 runs (8 atoms, 256 k-points): 13 s (bands at 58 k-points) and 18 s (bands at 144 k-points) on 4 vCPUs (AMD EPYC).", "r²SCAN single point with band energies, 11 runs (8 atoms, 256 k-points): from 7 s (bands at 396 k-points) to 33 s (bands at 2,315 k-points) on 16 vCPUs, summing to 3.4 min.", "BoltzTraP2, band interpolation and Boltzmann transport, 5 runs (8 atoms, 5 bands): from 3 s (144 irreducible k-points) to 44 s (2,480 irreducible k-points) on 4 vCPUs (AMD EPYC), summing to 65 s.", "BoltzTraP2, band interpolation and Boltzmann transport (8 atoms, 5 bands, 6,944 irreducible k-points): 2.9 min on 32 vCPUs (AMD EPYC).", "Together these used 2.5 vCPU-hours."]}}